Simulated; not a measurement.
{"material": "amorphous Si₄₇B₃₄P₁₉ oxide", "nominal_atomic_percent": {"B": 11.62, "O": 65.81, "P": 6.5, "Si": 16.07}, "how_its_cells_were_made": "The learned potential PET-MAD-S 1.6 cooled 6 melts of about 100 atoms (starting temperature 4000 to 4500 K) at 110 to 120 K/ps, with its pressure corrected to DFT's, to 45% of their starting temperature, and then to 300 K in a few ps. VASP, in r²SCAN+rVV10 without spin, then relaxed each glass's atoms and volume at 0 K. Springs kept the hot anions from pairing. So fast a quench leaves more disorder than a real glass has, and the composition may really crystallise or unmix.", "cell": "Number 3 of 6. One cell's values scatter about the glass's.", "atoms_in_the_cell": {"B": 12, "O": 65, "P": 6, "Si": 16}, "structure": {"method": "A learned potential's quench, last relaxed in r²SCAN+rVV10 by our DFT code.", "cubic_cell_side_angstrom": 11.244, "positions_angstrom": {"B": [[5.95, 5.31, 7.49], [4.56, 3.05, 2.84], [3.62, 11.05, 9.27], [11.13, 10.09, 4.92], [10.68, 10.62, 9.86], [2.18, 2.45, 3.46], [7.79, 1.74, 0.7], [4.84, 3.04, 6.9], [5.33, 10.25, 3.74], [0.11, 2.96, 5.06], [7.38, 8.49, 9.34], [9.15, 7.78, 1.75]], "O": [[5.69, 4.12, 6.92], [0.41, 11.02, 4.09], [1.8, 10.06, 2.08], [7.56, 1.87, 5.08], [4.41, 6.98, 10.56], [2.06, 1.31, 2.69], [6.01, 9.54, 0.89], [3.43, 8.06, 1.6], [10.21, 9.16, 4.48], [8.25, 4.4, 5.41], [3.82, 2.93, 7.78], [9.07, 2.13, 0.9], [10.44, 6.73, 9.62], [2.62, 5.7, 0.71], [0.31, 1.76, 8.42], [6.19, 9.03, 8.62], [9.19, 2.58, 7.1], [1.95, 7.87, 10.67], [3.21, 10.03, 10.08], [6.14, 7.24, 2.05], [9.9, 0.28, 10.49], [10.99, 0.45, 1.67], [2.12, 3.39, 9.72], [3.18, 1.05, 9.54], [3.39, 3.06, 3.51], [6.82, 0.02, 7.48], [4.42, 10.77, 8.16], [4.05, 9.85, 3.48], [8.73, 7.02, 5.26], [1.21, 2.81, 4.32], [6.78, 6.16, 6.84], [8.36, 8.01, 8.47], [5.61, 0.13, 4.41], [0.22, 2.3, 11.09], [0.29, 10.14, 6.21], [8.18, 8.76, 1.81], [6.84, 2.67, 0.46], [1.51, 9.11, 8.32], [0.13, 6.81, 4.71], [10.38, 10.21, 8.59], [0.55, 10.13, 10.52], [1.19, 3.96, 1.89], [5.39, 5.66, 8.74], [5.99, 5.12, 11.1], [7.5, 0.4, 0.74], [1.03, 6.49, 2.43], [2.05, 8.18, 3.88], [4.64, 3.63, 1.59], [10.08, 2.64, 4.62], [10.68, 7.9, 7.31], [5.7, 2.53, 3.4], [4.7, 3.06, 10.25], [2.43, 5.71, 4.48], [5.02, 2.09, 5.96], [0.27, 3.46, 6.34], [9.62, 7.18, 2.85], [8.99, 5.15, 11.1], [6.41, 9.47, 3.33], [5.99, 11.14, 9.94], [7.88, 9.43, 10.31], [9.72, 7.51, 0.53], [6.86, 7.23, 10.14], [9.25, 5.73, 7.46], [10.84, 3.94, 8.94], [0.22, 5.68, 0.27]], "P": [[1.26, 5.31, 1.38], [5.72, 6.27, 10.13], [10.03, 6.16, 11.01], [6.62, 8.62, 2.03], [5.96, 10.56, 8.43], [1.51, 6.7, 3.97]], "Si": [[6.92, 10.45, 11.09], [0.61, 2.84, 9.65], [9.95, 7.58, 4.38], [3.12, 7.2, 0.28], [3.48, 2.62, 9.31], [9.63, 7.09, 8.24], [10.37, 1.28, 0.45], [5.99, 1.66, 4.74], [1.79, 9.28, 9.9], [5.54, 3.57, 0.27], [0.08, 9.35, 7.59], [8.23, 5.8, 6.2], [0.99, 0.12, 2.63], [8.74, 2.85, 5.54], [10.68, 2.95, 7.63], [2.87, 9.05, 2.74]]}}, "density": {"method": "The volume that VASP's r²SCAN+rVV10 gave after the learned potential's quench.", "known_error": "It was 4% from the measured density (root mean square) in 45 oxide glasses and dense films.", "g_per_cm3": 2.11}, "thermal_conductivity": {"method": "Calculated by the harmonic theory of Allen and Feldman, in r²SCAN+rVV10 without spin, by our plane-wave PAW DFT code. That relaxed the cell's atoms again at its volume, to 0.003 eV/Å, and found its force constants by perturbation theory, at 500 eV and Γ. They were interpolated to 4×4×4 wavevectors, with the long-ranged forces of the Born charges. A mode's diffusivity sums its couplings to the others by the heat flux, and we gave that sum's delta function a Gaussian's standard deviation of 1.7 meV, which is four spacings of the lower half of the modes. The modes have Bose–Einstein statistics, and the structure is frozen at every temperature. Anharmonicity, the long free paths of sound waves, any electrons' heat and a film's interfaces are left out.", "known_error": "It usually reads low, and it failed its check on films. For about 55 bulk oxide glasses at room temperature, it gave a median 0.8 of the measured value, and 0.65 to 1.1 for eight in ten. About a quarter of those were measured as diffusivities, which we multiplied by our own heat capacities. For 19 oxide and nitride films the median was 0.8 too, but that range was 0.5 to 1.6, and it predicted the changes between one laboratory's films no better than assuming none. In–Zn and In–Ga–Zn oxides read 0.45 to 0.75, and no oxide of Hf or Zr could be checked. Other temperatures are nearly unchecked, and the cold values can be much lower still, as Si₃N₄'s was at 100 K.", "at_300_k_w_per_m_k": 0.714, "along_x_y_and_z_at_300_k_w_per_m_k": [0.842, 0.599, 0.701], "by_temperature_w_per_m_k": {"100 K": 0.369, "150 K": 0.497, "200 K": 0.589, "250 K": 0.659, "300 K": 0.714, "400 K": 0.793, "500 K": 0.845, "600 K": 0.882}}, "dielectric_response": {"method": "Perturbation theory in r²SCAN+rVV10 by our DFT code, on a shifted 2×2×2 mesh, with the ions' part from the harmonic modes at Γ. One soft mode can dominate that part in a cell.", "known_error": "These weren't themselves checked against measurements. In 356 oxide cells both constants were a median 2% above those of a method in VASP, whose static constant erred by about 25% against measured oxides. That one was 1.6 to 1.8 times too high for five of nine films with much La or Zr, and only 0.4 to 0.6 of the four highest measured constants, those of Nb₂O₅, SrTa₂O₆, LaLuO₃ and a bismuth borate.", "electronic_dielectric_constant": 2.14, "static_dielectric_constant": 3.77, "mean_born_charges_e": {"B": 2.38, "O": -1.55, "P": 3.39, "Si": 3.24}}, "run_times": ["r²SCAN+rVV10 relaxation, perturbation theory with a field and Allen–Feldman sums in our DFT code (99 atoms): 498 s on 16 vCPUs (AMD EPYC)."]}